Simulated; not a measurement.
{"material": "amorphous Y₀.₈Zr₀.₂O₁.₆ on 4H-SiC", "family": "amorphous insulators on GaN and silicon carbide", "design": {"channel": "4H-SiC", "host": "Y", "guest": "Zr", "share": 0.2, "nitrogen": 0}, "what": "one periodic stack of partly crystallised Y₀.₈Zr₀.₂O₁.₆ and 4H-SiC(0001), with two interfaces", "formula": "Y28Zr7C120H24O68Si120", "method": "Quenched from the melt with the learned potential PET-MAD, and partly relaxed in r²SCAN with the channel's inner planes held. The barriers use this stack's line-up, HSE06 edges for the channel, and dielectric-dependent PBE0 edges for the vibrating glass. The channel is two mirrored halves, whose backs are capped with hydrogen and face each other across a gap.", "check_against_measurements": {"summary": "Barriers for holes were compared with 18 photoemission values from three groups, mostly of simple oxides on GaN. A change of insulator within one group's values was 0.63 eV off, against 1.03 eV for predicting no change, but among the metal oxides alone it was hardly better than predicting no change. Barriers for electrons failed the same check (1.6 eV off, no better than no change), and oxynitrides, the interface's own dipole and the other properties are unchecked.", "properties": {"barrier for holes": {"bar": "missed, with an error in a change of 0.63 eV, where 0.5 was allowed and predicting no change gives 1.03", "least_change_taken_as_resolved": "0.65 eV"}}, "failed": {"barrier for electrons": "an error in a change of 1.63 eV, against a bar of 0.50 and 1.60 for predicting no change"}}, "known_limit": "Against 12 measured cases on GaN and SiC, ten of this method's conduction edges were within about 0.8 eV, as often high as low. MgO's was about 3 eV too low, and that of an oxide of Al and Ti 1.5 eV too high. So a change in the barrier for electrons between insulators was no better than predicting none.", "caveats": ["By our own rule, a cell is partly crystallised if its cations' strongest Bragg peak is over half a perfect crystal's. Glassy ones have 0.15 to 0.4 of it, and some lie between.", "The hybrid's gaps of these glasses can miss those of real films by about 2 eV either way. Silica's is 9.9 eV against a measured 8.9 (Afanas'ev and Stesmans, 2000), and MgO's barriers on GaN are 2.3 eV for holes and 0.1 for electrons, against a measured 1.2 and 2.8 (Supardan and colleagues, 2019)."], "caution": "Some of these results are doubtful; see the notes after them.", "quench_ps": 13.8, "partly_crystallised": true, "strongest_bragg_peak_of_the_cations": 0.523, "barriers_ev": {"electrons": 0.449, "holes": 2.02}, "r2scan_gap_at_one_k_point_ev": 1.825, "largest_force_left_ev_angstrom": 0.053, "structure_from_learned_potential": {"lattice_angstrom": [[9.228, 5.328, 0.0], [-9.228, 5.328, 0.0], [0.0, 0.0, 45.147]], "sites_fractional": [["Si", 0.0042, 0.5011, 0.6079], ["Si", 0.1694, 0.8322, 0.6086], ["Si", 0.9997, 0.0019, 0.6091], ["Si", 0.168, 0.3358, 0.6073], ["Si", 0.3374, 0.6683, 0.605], ["Si", 0.3322, 0.1716, 0.6079], ["Si", 0.4968, 0.4997, 0.6059], ["Si", 0.6629, 0.8298, 0.6069], ["Si", 0.5023, 0.0012, 0.6087], ["Si", 0.6688, 0.334, 0.6084], ["Si", 0.8328, 0.6672, 0.6098], ["Si", 0.8333, 0.1672, 0.605], ["C", 0.1674, 0.6671, 0.5927], ["C", 0.334, 0.0022, 0.5945], ["C", 0.1648, 0.1671, 0.5934], ["C", 0.332, 0.499, 0.5914], ["C", 0.5026, 0.8373, 0.5922], ["C", 0.5019, 0.3338, 0.5932], ["C", 0.6674, 0.6658, 0.5931], ["C", 0.8326, 0.9982, 0.5934], ["C", 0.6668, 0.168, 0.593], ["C", 0.8354, 0.5016, 0.5946], ["C", 0.0009, 0.8341, 0.5949], ["C", 0.0009, 0.3341, 0.593], ["Si", 0.1663, 0.6669, 0.5514], ["Si", 0.3332, 0.0002, 0.5522], ["Si", 0.1662, 0.1664, 0.5517], ["Si", 0.3329, 0.4995, 0.5507], ["Si", 0.5006, 0.8345, 0.5511], ["Si", 0.5005, 0.3331, 0.5516], ["Si", 0.6671, 0.6665, 0.5516], ["Si", 0.8333, 0.9998, 0.5514], ["Si", 0.6665, 0.1668, 0.5514], ["Si", 0.8336, 0.5007, 0.5522], ["Si", 0.0001, 0.8334, 0.5524], ["Si", 0.0001, 0.3335, 0.5512], ["C", 0.1667, 0.5, 0.5374], ["C", 0.3333, 0.8333, 0.5374], ["C", 0.1667, 1.0, 0.5374], ["C", 0.3333, 0.3333, 0.5374], ["C", 0.5, 0.6667, 0.5374], ["C", 0.5, 0.1667, 0.5374], ["C", 0.6667, 0.5, 0.5374], ["C", 0.8333, 0.8333, 0.5374], ["C", 0.6667, 1.0, 0.5374], ["C", 0.8333, 0.3333, 0.5374], ["C", 0.0, 0.6667, 0.5374], ["C", 0.0, 0.1667, 0.5374], ["Si", 0.1667, 0.5, 0.4955], ["Si", 0.3333, 0.8333, 0.4955], ["Si", 0.1667, 1.0, 0.4955], ["Si", 0.3333, 0.3333, 0.4955], ["Si", 0.5, 0.6667, 0.4955], ["Si", 0.5, 0.1667, 0.4955], ["Si", 0.6667, 0.5, 0.4955], ["Si", 0.8333, 0.8333, 0.4955], ["Si", 0.6667, 1.0, 0.4955], ["Si", 0.8333, 0.3333, 0.4955], ["Si", 0.0, 0.6667, 0.4955], ["Si", 0.0, 0.1667, 0.4955], ["C", 0.1667, 0.6667, 0.4815], ["C", 0.3333, 0.0, 0.4815], ["C", 0.1667, 0.1667, 0.4815], ["C", 0.3333, 0.5, 0.4815], ["C", 0.5, 0.8333, 0.4815], ["C", 0.5, 0.3333, 0.4815], ["C", 0.6667, 0.6667, 0.4815], ["C", 0.8333, 0.0, 0.4815], ["C", 0.6667, 0.1667, 0.4815], ["C", 0.8333, 0.5, 0.4815], ["C", 0.0, 0.8333, 0.4815], ["C", 0.0, 0.3333, 0.4815], ["Si", 0.1667, 0.6667, 0.4397], ["Si", 0.3333, 0.0, 0.4397], ["Si", 0.1667, 0.1667, 0.4397], ["Si", 0.3333, 0.5, 0.4397], ["Si", 0.5, 0.8333, 0.4397], ["Si", 0.5, 0.3333, 0.4397], ["Si", 0.6667, 0.6667, 0.4397], ["Si", 0.8333, 0.0, 0.4397], ["Si", 0.6667, 0.1667, 0.4397], ["Si", 0.8333, 0.5, 0.4397], ["Si", 0.0, 0.8333, 0.4397], ["Si", 0.0, 0.3333, 0.4397], ["C", 1.0, 0.5, 0.4259], ["C", 0.1667, 0.8333, 0.4259], ["C", 0.0, 0.0, 0.4259], ["C", 0.1667, 0.3333, 0.4259], ["C", 0.3333, 0.6667, 0.4259], ["C", 0.3333, 0.1667, 0.4259], ["C", 0.5, 0.5, 0.4259], ["C", 0.6667, 0.8333, 0.4259], ["C", 0.5, 1.0, 0.4259], ["C", 0.6667, 0.3333, 0.4259], ["C", 0.8333, 0.6667, 0.4259], ["C", 0.8333, 0.1667, 0.4259], ["Si", 1.0, 0.5, 0.3839], ["Si", 0.1667, 0.8333, 0.3839], ["Si", 0.0, 0.0, 0.3839], ["Si", 0.1667, 0.3333, 0.3839], ["Si", 0.3333, 0.6667, 0.3839], ["Si", 0.3333, 0.1667, 0.3839], ["Si", 0.5, 0.5, 0.3839], ["Si", 0.6667, 0.8333, 0.3839], ["Si", 0.5, 1.0, 0.3839], ["Si", 0.6667, 0.3333, 0.3839], ["Si", 0.8333, 0.6667, 0.3839], ["Si", 0.8333, 0.1667, 0.3839], ["C", 0.1667, 0.6667, 0.37], ["C", 0.3333, 0.0, 0.37], ["C", 0.1667, 0.1667, 0.37], ["C", 0.3333, 0.5, 0.37], ["C", 0.5, 0.8333, 0.37], ["C", 0.5, 0.3333, 0.37], ["C", 0.6667, 0.6667, 0.37], ["C", 0.8333, 0.0, 0.37], ["C", 0.6667, 0.1667, 0.37], ["C", 0.8333, 0.5, 0.37], ["C", 0.0, 0.8333, 0.37], ["C", 0.0, 0.3333, 0.37], ["H", 0.1667, 0.6667, 0.3463], ["H", 0.3333, 0.0, 0.3463], ["H", 0.1667, 0.1667, 0.3463], ["H", 0.3333, 0.5, 0.3463], ["H", 0.5, 0.8333, 0.3463], ["H", 0.5, 0.3333, 0.3463], ["H", 0.6667, 0.6667, 0.3463], ["H", 0.8333, 0.0, 0.3463], ["H", 0.6667, 0.1667, 0.3463], ["H", 0.8333, 0.5, 0.3463], ["H", 0.0, 0.8333, 0.3463], ["H", 0.0, 0.3333, 0.3463], ["Si", 0.9927, 0.4998, 0.0019], ["Si", 0.1634, 0.8313, 0.9979], ["Si", 0.0041, 0.0096, 0.0002], ["Si", 0.1666, 0.3409, 0.999], ["Si", 0.3324, 0.6696, 0.0007], ["Si", 0.3346, 0.172, 0.9991], ["Si", 0.498, 0.503, 0.0014], ["Si", 0.6709, 0.8366, 0.999], ["Si", 0.4973, 0.0029, 0.9973], ["Si", 0.6613, 0.3378, 0.0028], ["Si", 0.8301, 0.6671, 0.9987], ["Si", 0.8314, 0.1696, 0.0], ["C", 0.1633, 0.6671, 0.0136], ["C", 0.3298, 0.0008, 0.0123], ["C", 0.1696, 0.1742, 0.0133], ["C", 0.3321, 0.5035, 0.0143], ["C", 0.502, 0.8377, 0.0126], ["C", 0.4959, 0.3357, 0.0151], ["C", 0.6663, 0.669, 0.014], ["C", 0.8342, 0.0045, 0.0134], ["C", 0.6642, 0.1689, 0.0133], ["C", 0.8298, 0.503, 0.0151], ["C", 0.9991, 0.8364, 0.0123], ["C", 0.9977, 0.3348, 0.014], ["Si", 0.1663, 0.6672, 0.0557], ["Si", 0.3324, 0.9998, 0.0549], ["Si", 0.1675, 0.1681, 0.0554], ["Si", 0.333, 0.5004, 0.0559], ["Si", 0.5006, 0.8344, 0.0551], ["Si", 0.4988, 0.3334, 0.0564], ["Si", 0.6668, 0.6673, 0.0557], ["Si", 0.8333, 0.0006, 0.0556], ["Si", 0.666, 0.1664, 0.0556], ["Si", 0.8328, 0.5009, 0.0564], ["Si", 0.0001, 0.8339, 0.055], ["Si", 0.9997, 0.3333, 0.0559], ["C", 0.1667, 0.5, 0.0696], ["C", 0.3333, 0.8333, 0.0696], ["C", 0.1667, 1.0, 0.0696], ["C", 0.3333, 0.3333, 0.0696], ["C", 0.5, 0.6667, 0.0696], ["C", 0.5, 0.1667, 0.0696], ["C", 0.6667, 0.5, 0.0696], ["C", 0.8333, 0.8333, 0.0696], ["C", 0.6667, 1.0, 0.0696], ["C", 0.8333, 0.3333, 0.0696], ["C", 0.0, 0.6667, 0.0696], ["C", 0.0, 0.1667, 0.0696], ["Si", 0.1667, 0.5, 0.1115], ["Si", 0.3333, 0.8333, 0.1115], ["Si", 0.1667, 1.0, 0.1115], ["Si", 0.3333, 0.3333, 0.1115], ["Si", 0.5, 0.6667, 0.1115], ["Si", 0.5, 0.1667, 0.1115], ["Si", 0.6667, 0.5, 0.1115], ["Si", 0.8333, 0.8333, 0.1115], ["Si", 0.6667, 1.0, 0.1115], ["Si", 0.8333, 0.3333, 0.1115], ["Si", 0.0, 0.6667, 0.1115], ["Si", 0.0, 0.1667, 0.1115], ["C", 0.1667, 0.6667, 0.1255], ["C", 0.3333, 0.0, 0.1255], ["C", 0.1667, 0.1667, 0.1255], ["C", 0.3333, 0.5, 0.1255], ["C", 0.5, 0.8333, 0.1255], ["C", 0.5, 0.3333, 0.1255], ["C", 0.6667, 0.6667, 0.1255], ["C", 0.8333, 0.0, 0.1255], ["C", 0.6667, 0.1667, 0.1255], ["C", 0.8333, 0.5, 0.1255], ["C", 0.0, 0.8333, 0.1255], ["C", 0.0, 0.3333, 0.1255], ["Si", 0.1667, 0.6667, 0.1673], ["Si", 0.3333, 0.0, 0.1673], ["Si", 0.1667, 0.1667, 0.1673], ["Si", 0.3333, 0.5, 0.1673], ["Si", 0.5, 0.8333, 0.1673], ["Si", 0.5, 0.3333, 0.1673], ["Si", 0.6667, 0.6667, 0.1673], ["Si", 0.8333, 0.0, 0.1673], ["Si", 0.6667, 0.1667, 0.1673], ["Si", 0.8333, 0.5, 0.1673], ["Si", 0.0, 0.8333, 0.1673], ["Si", 0.0, 0.3333, 0.1673], ["C", 1.0, 0.5, 0.1811], ["C", 0.1667, 0.8333, 0.1811], ["C", 0.0, 0.0, 0.1811], ["C", 0.1667, 0.3333, 0.1811], ["C", 0.3333, 0.6667, 0.1811], ["C", 0.3333, 0.1667, 0.1811], ["C", 0.5, 0.5, 0.1811], ["C", 0.6667, 0.8333, 0.1811], ["C", 0.5, 1.0, 0.1811], ["C", 0.6667, 0.3333, 0.1811], ["C", 0.8333, 0.6667, 0.1811], ["C", 0.8333, 0.1667, 0.1811], ["Si", 1.0, 0.5, 0.2231], ["Si", 0.1667, 0.8333, 0.2231], ["Si", 0.0, 0.0, 0.2231], ["Si", 0.1667, 0.3333, 0.2231], ["Si", 0.3333, 0.6667, 0.2231], ["Si", 0.3333, 0.1667, 0.2231], ["Si", 0.5, 0.5, 0.2231], ["Si", 0.6667, 0.8333, 0.2231], ["Si", 0.5, 1.0, 0.2231], ["Si", 0.6667, 0.3333, 0.2231], ["Si", 0.8333, 0.6667, 0.2231], ["Si", 0.8333, 0.1667, 0.2231], ["C", 0.1667, 0.6667, 0.2371], ["C", 0.3333, 0.0, 0.2371], ["C", 0.1667, 0.1667, 0.2371], ["C", 0.3333, 0.5, 0.2371], ["C", 0.5, 0.8333, 0.2371], ["C", 0.5, 0.3333, 0.2371], ["C", 0.6667, 0.6667, 0.2371], ["C", 0.8333, 0.0, 0.2371], ["C", 0.6667, 0.1667, 0.2371], ["C", 0.8333, 0.5, 0.2371], ["C", 0.0, 0.8333, 0.2371], ["C", 0.0, 0.3333, 0.2371], ["H", 0.1667, 0.6667, 0.2608], ["H", 0.3333, 0.0, 0.2608], ["H", 0.1667, 0.1667, 0.2608], ["H", 0.3333, 0.5, 0.2608], ["H", 0.5, 0.8333, 0.2608], ["H", 0.5, 0.3333, 0.2608], ["H", 0.6667, 0.6667, 0.2608], ["H", 0.8333, 0.0, 0.2608], ["H", 0.6667, 0.1667, 0.2608], ["H", 0.8333, 0.5, 0.2608], ["H", 0.0, 0.8333, 0.2608], ["H", 0.0, 0.3333, 0.2608], ["Y", 0.0354, 0.8593, 0.6771], ["O", 0.3668, 0.5642, 0.6939], ["O", 0.6741, 0.3255, 0.6447], ["O", 0.1714, 0.822, 0.6449], ["Zr", 0.8044, 0.3314, 0.9405], ["O", 0.549, 0.8077, 0.8489], ["O", 0.6605, 0.8228, 0.6428], ["Y", 0.9934, 0.0603, 0.7989], ["O", 0.6732, 0.344, 0.9097], ["O", 0.3532, 0.3151, 0.8447], ["O", 0.2055, 0.5467, 0.8449], ["O", 0.1613, 0.2896, 0.8916], ["Zr", 0.6372, 0.0697, 0.7353], ["O", 0.9229, 0.4167, 0.812], ["Y", 0.1465, 0.605, 0.9321], ["O", 0.5152, 0.5179, 0.9068], ["Y", 0.2999, 0.9259, 0.7973], ["O", 0.8709, 0.2136, 0.6964], ["O", 0.3855, 0.2013, 0.9036], ["O", 0.6356, 0.2419, 0.7119], ["Y", 0.5013, 0.6771, 0.9368], ["O", 0.1603, 0.8152, 0.9611], ["O", 0.1193, 0.2891, 0.7873], ["Y", 0.3343, 0.7813, 0.8673], ["O", 0.1606, 0.351, 0.9631], ["O", 0.2242, 0.8862, 0.8436], ["Y", 0.1929, 0.1295, 0.8718], ["O", 0.3366, 0.6432, 0.9042], ["O", 0.8447, 0.5928, 0.7479], ["Y", 0.8516, 0.583, 0.7984], ["O", 0.6865, 0.8337, 0.9628], ["Y", 0.8279, 0.8067, 0.7424], ["O", 0.2642, 0.0455, 0.6977], ["Y", 0.0127, 0.2656, 0.7374], ["O", 0.3327, 0.193, 0.6437], ["O", 0.804, 0.1974, 0.7599], ["Y", 0.633, 0.6444, 0.6748], ["O", 0.989, 0.0482, 0.7497], ["Y", 0.0187, 0.7972, 0.8645], ["O", 0.804, 0.7762, 0.7934], ["Zr", 0.46, 0.7148, 0.7318], ["O", 0.0969, 0.9403, 0.9058], ["Zr", 0.3149, 0.3636, 0.6755], ["O", 0.4866, 0.1377, 0.8246], ["Y", 0.1565, 0.5057, 0.7942], ["O", 0.2078, 0.0556, 0.7869], ["O", 0.7608, 0.2095, 0.8592], ["Zr", 0.2013, 0.0969, 0.7356], ["O", 0.3294, 0.6667, 0.9644], ["O", 0.064, 0.8618, 0.7306], ["Y", 0.6133, 0.803, 0.7999], ["O", 0.985, 0.9937, 0.848], ["O", 0.0029, 0.6171, 0.6946], ["Y", 0.847, 0.3929, 0.6782], ["O", 0.9683, 0.4912, 0.9653], ["O", 0.8685, 0.5892, 0.8483], ["O", 0.2849, 0.7482, 0.7216], ["O", 0.6542, 0.35, 0.9662], ["Y", 0.3409, 0.4789, 0.8719], ["Y", 0.9609, 0.4519, 0.861], ["Y", 0.7684, 0.0018, 0.8622], ["O", 0.1776, 0.2455, 0.7094], ["O", 0.6415, 0.3891, 0.7883], ["O", 0.0142, 0.4946, 0.6439], ["O", 0.0997, 0.6729, 0.89], ["O", 0.8463, 0.9913, 0.9072], ["O", 0.5119, 0.0144, 0.6442], ["Y", 0.5478, 0.1836, 0.872], ["O", 0.4938, 0.5003, 0.9649], ["Y", 0.2226, 0.6647, 0.6742], ["Y", 0.4096, 0.2729, 0.8003], ["O", 0.4448, 0.9785, 0.8941], ["O", 0.1739, 0.3424, 0.6432], ["Y", 0.0195, 0.2006, 0.9301], ["O", 0.351, 0.1872, 0.9623], ["O", 0.509, 0.3898, 0.6902], ["O", 0.3966, 0.6586, 0.776], ["O", 0.8321, 0.8489, 0.6937], ["Y", 0.8997, 0.8532, 0.9353], ["Y", 0.4714, 0.154, 0.6739], ["O", 0.0767, 0.4862, 0.7473], ["O", 0.3882, 0.2689, 0.7515], ["Y", 0.3186, 0.9983, 0.9321], ["Zr", 0.5095, 0.3619, 0.9327], ["O", 0.1119, 0.7093, 0.7849], ["O", 0.7743, 0.0311, 0.813], ["O", 0.9896, 0.0022, 0.6452], ["O", 0.8316, 0.1807, 0.9626], ["O", 0.0118, 0.0303, 0.9638], ["O", 0.5846, 0.9131, 0.7028], ["O", 0.5029, 0.0305, 0.7693], ["O", 0.9681, 0.3815, 0.9125], ["Y", 0.6043, 0.4155, 0.7362], ["Y", 0.7918, 0.0081, 0.6714], ["O", 0.4913, 0.0086, 0.9616], ["O", 0.6505, 0.8774, 0.7541], ["O", 0.8271, 0.6635, 0.9627], ["O", 0.4841, 0.499, 0.6414], ["Zr", 0.0704, 0.6703, 0.7384], ["Y", 0.7145, 0.2079, 0.8035], ["O", 0.351, 0.6746, 0.6399], ["O", 0.8274, 0.6674, 0.6462], ["O", 0.6032, 0.6284, 0.7271]]}, "structure_after_r2scan": {"lattice_angstrom": [[9.228, 5.328, 0.0], [-9.228, 5.328, 0.0], [0.0, 0.0, 45.147]], "sites_fractional": [["Si", 0.0036, 0.499, 0.6078], ["Si", 0.1702, 0.8285, 0.6086], ["Si", 0.0026, 0.9986, 0.6095], ["Si", 0.1704, 0.3333, 0.6076], ["Si", 0.3383, 0.6662, 0.6051], ["Si", 0.3335, 0.1683, 0.6079], ["Si", 0.497, 0.4964, 0.606], ["Si", 0.6614, 0.825, 0.6072], ["Si", 0.5023, 0.9969, 0.6082], ["Si", 0.6701, 0.3327, 0.6082], ["Si", 0.8331, 0.6637, 0.6097], ["Si", 0.8338, 0.1656, 0.5985], ["C", 0.1679, 0.664, 0.5929], ["C", 0.3347, 0.9995, 0.5947], ["C", 0.1658, 0.1647, 0.5938], ["C", 0.3325, 0.497, 0.5917], ["C", 0.5032, 0.8345, 0.5921], ["C", 0.5027, 0.3312, 0.5934], ["C", 0.6675, 0.6632, 0.5934], ["C", 0.8333, 0.9963, 0.5944], ["C", 0.6668, 0.1658, 0.5927], ["C", 0.8358, 0.4992, 0.5945], ["C", 0.0014, 0.8314, 0.5951], ["C", 0.0026, 0.3323, 0.5931], ["Si", 0.1663, 0.6665, 0.5515], ["Si", 0.333, 0.9994, 0.5523], ["Si", 0.1669, 0.166, 0.5519], ["Si", 0.3332, 0.499, 0.5509], ["Si", 0.5003, 0.8334, 0.5511], ["Si", 0.5007, 0.3331, 0.5517], ["Si", 0.6665, 0.6655, 0.5517], ["Si", 0.8332, 0.9986, 0.5508], ["Si", 0.6656, 0.1665, 0.5505], ["Si", 0.8337, 0.5007, 0.5521], ["Si", 0.0007, 0.8329, 0.5525], ["Si", 0.0014, 0.3342, 0.5505], ["C", 0.1667, 0.5, 0.5374], ["C", 0.3333, 0.8333, 0.5374], ["C", 0.1667, 1.0, 0.5374], ["C", 0.3333, 0.3333, 0.5374], ["C", 0.5, 0.6667, 0.5374], ["C", 0.5, 0.1667, 0.5374], ["C", 0.6667, 0.5, 0.5374], ["C", 0.8333, 0.8333, 0.5374], ["C", 0.6667, 1.0, 0.5374], ["C", 0.8333, 0.3333, 0.5374], ["C", 0.0, 0.6667, 0.5374], ["C", 0.0, 0.1667, 0.5374], ["Si", 0.1667, 0.5, 0.4955], ["Si", 0.3333, 0.8333, 0.4955], ["Si", 0.1667, 1.0, 0.4955], ["Si", 0.3333, 0.3333, 0.4955], ["Si", 0.5, 0.6667, 0.4955], ["Si", 0.5, 0.1667, 0.4955], ["Si", 0.6667, 0.5, 0.4955], ["Si", 0.8333, 0.8333, 0.4955], ["Si", 0.6667, 1.0, 0.4955], ["Si", 0.8333, 0.3333, 0.4955], ["Si", 0.0, 0.6667, 0.4955], ["Si", 0.0, 0.1667, 0.4955], ["C", 0.1667, 0.6667, 0.4815], ["C", 0.3333, 0.0, 0.4815], ["C", 0.1667, 0.1667, 0.4815], ["C", 0.3333, 0.5, 0.4815], ["C", 0.5, 0.8333, 0.4815], ["C", 0.5, 0.3333, 0.4815], ["C", 0.6667, 0.6667, 0.4815], ["C", 0.8333, 0.0, 0.4815], ["C", 0.6667, 0.1667, 0.4815], ["C", 0.8333, 0.5, 0.4815], ["C", 0.0, 0.8333, 0.4815], ["C", 0.0, 0.3333, 0.4815], ["Si", 0.1667, 0.6667, 0.4397], ["Si", 0.3333, 0.0, 0.4397], ["Si", 0.1667, 0.1667, 0.4397], ["Si", 0.3333, 0.5, 0.4397], ["Si", 0.5, 0.8333, 0.4397], ["Si", 0.5, 0.3333, 0.4397], ["Si", 0.6667, 0.6667, 0.4397], ["Si", 0.8333, 0.0, 0.4397], ["Si", 0.6667, 0.1667, 0.4397], ["Si", 0.8333, 0.5, 0.4397], ["Si", 0.0, 0.8333, 0.4397], ["Si", 0.0, 0.3333, 0.4397], ["C", 1.0, 0.5, 0.4259], ["C", 0.1667, 0.8333, 0.4259], ["C", 0.0, 0.0, 0.4259], ["C", 0.1667, 0.3333, 0.4259], ["C", 0.3333, 0.6667, 0.4259], ["C", 0.3333, 0.1667, 0.4259], ["C", 0.5, 0.5, 0.4259], ["C", 0.6667, 0.8333, 0.4259], ["C", 0.5, 1.0, 0.4259], ["C", 0.6667, 0.3333, 0.4259], ["C", 0.8333, 0.6667, 0.4259], ["C", 0.8333, 0.1667, 0.4259], ["Si", 1.0, 0.5, 0.3839], ["Si", 0.1667, 0.8333, 0.3839], ["Si", 0.0, 0.0, 0.3839], ["Si", 0.1667, 0.3333, 0.3839], ["Si", 0.3333, 0.6667, 0.3839], ["Si", 0.3333, 0.1667, 0.3839], ["Si", 0.5, 0.5, 0.3839], ["Si", 0.6667, 0.8333, 0.3839], ["Si", 0.5, 1.0, 0.3839], ["Si", 0.6667, 0.3333, 0.3839], ["Si", 0.8333, 0.6667, 0.3839], ["Si", 0.8333, 0.1667, 0.3839], ["C", 0.1667, 0.6667, 0.37], ["C", 0.3333, 0.0, 0.37], ["C", 0.1667, 0.1667, 0.37], ["C", 0.3333, 0.5, 0.37], ["C", 0.5, 0.8333, 0.37], ["C", 0.5, 0.3333, 0.37], ["C", 0.6667, 0.6667, 0.37], ["C", 0.8333, 0.0, 0.37], ["C", 0.6667, 0.1667, 0.37], ["C", 0.8333, 0.5, 0.37], ["C", 0.0, 0.8333, 0.37], ["C", 0.0, 0.3333, 0.37], ["H", 0.1667, 0.6667, 0.3463], ["H", 0.3333, 0.0, 0.3463], ["H", 0.1667, 0.1667, 0.3463], ["H", 0.3333, 0.5, 0.3463], ["H", 0.5, 0.8333, 0.3463], ["H", 0.5, 0.3333, 0.3463], ["H", 0.6667, 0.6667, 0.3463], ["H", 0.8333, 0.0, 0.3463], ["H", 0.6667, 0.1667, 0.3463], ["H", 0.8333, 0.5, 0.3463], ["H", 0.0, 0.8333, 0.3463], ["H", 0.0, 0.3333, 0.3463], ["Si", 0.993, 0.4984, 0.0016], ["Si", 0.1621, 0.8304, 0.9982], ["Si", 0.0031, 0.0069, 0.0005], ["Si", 0.1659, 0.3396, 0.9986], ["Si", 0.3344, 0.6691, 0.0001], ["Si", 0.3341, 0.1692, 0.999], ["Si", 0.4976, 0.4995, 0.0012], ["Si", 0.6701, 0.8343, 0.9992], ["Si", 0.4984, 0.0013, 0.998], ["Si", 0.662, 0.3356, 0.0028], ["Si", 0.828, 0.6638, 0.9992], ["Si", 0.8314, 0.1668, 0.0004], ["C", 0.1642, 0.6658, 0.0131], ["C", 0.3299, 0.9992, 0.0125], ["C", 0.1693, 0.1729, 0.0131], ["C", 0.3321, 0.5019, 0.0139], ["C", 0.5019, 0.8362, 0.0129], ["C", 0.4961, 0.3332, 0.015], ["C", 0.6647, 0.6662, 0.0141], ["C", 0.8339, 0.0022, 0.0137], ["C", 0.6649, 0.1675, 0.0136], ["C", 0.8303, 0.5011, 0.015], ["C", 0.9976, 0.8344, 0.0127], ["C", 0.9978, 0.3336, 0.014], ["Si", 0.1664, 0.6667, 0.0554], ["Si", 0.3323, 0.9996, 0.0549], ["Si", 0.1676, 0.1681, 0.0553], ["Si", 0.3329, 0.5001, 0.0557], ["Si", 0.5006, 0.8339, 0.0551], ["Si", 0.4988, 0.333, 0.0563], ["Si", 0.6663, 0.6666, 0.0557], ["Si", 0.8331, 0.0002, 0.0557], ["Si", 0.6662, 0.1662, 0.0556], ["Si", 0.8328, 0.5005, 0.0563], ["Si", 0.9996, 0.8335, 0.0551], ["Si", 0.9997, 0.3331, 0.0558], ["C", 0.1667, 0.5, 0.0696], ["C", 0.3333, 0.8333, 0.0696], ["C", 0.1667, 1.0, 0.0696], ["C", 0.3333, 0.3333, 0.0696], ["C", 0.5, 0.6667, 0.0696], ["C", 0.5, 0.1667, 0.0696], ["C", 0.6667, 0.5, 0.0696], ["C", 0.8333, 0.8333, 0.0696], ["C", 0.6667, 1.0, 0.0696], ["C", 0.8333, 0.3333, 0.0696], ["C", 0.0, 0.6667, 0.0696], ["C", 0.0, 0.1667, 0.0696], ["Si", 0.1667, 0.5, 0.1115], ["Si", 0.3333, 0.8333, 0.1115], ["Si", 0.1667, 1.0, 0.1115], ["Si", 0.3333, 0.3333, 0.1115], ["Si", 0.5, 0.6667, 0.1115], ["Si", 0.5, 0.1667, 0.1115], ["Si", 0.6667, 0.5, 0.1115], ["Si", 0.8333, 0.8333, 0.1115], ["Si", 0.6667, 1.0, 0.1115], ["Si", 0.8333, 0.3333, 0.1115], ["Si", 0.0, 0.6667, 0.1115], ["Si", 0.0, 0.1667, 0.1115], ["C", 0.1667, 0.6667, 0.1255], ["C", 0.3333, 0.0, 0.1255], ["C", 0.1667, 0.1667, 0.1255], ["C", 0.3333, 0.5, 0.1255], ["C", 0.5, 0.8333, 0.1255], ["C", 0.5, 0.3333, 0.1255], ["C", 0.6667, 0.6667, 0.1255], ["C", 0.8333, 0.0, 0.1255], ["C", 0.6667, 0.1667, 0.1255], ["C", 0.8333, 0.5, 0.1255], ["C", 0.0, 0.8333, 0.1255], ["C", 0.0, 0.3333, 0.1255], ["Si", 0.1667, 0.6667, 0.1673], ["Si", 0.3333, 0.0, 0.1673], ["Si", 0.1667, 0.1667, 0.1673], ["Si", 0.3333, 0.5, 0.1673], ["Si", 0.5, 0.8333, 0.1673], ["Si", 0.5, 0.3333, 0.1673], ["Si", 0.6667, 0.6667, 0.1673], ["Si", 0.8333, 0.0, 0.1673], ["Si", 0.6667, 0.1667, 0.1673], ["Si", 0.8333, 0.5, 0.1673], ["Si", 0.0, 0.8333, 0.1673], ["Si", 0.0, 0.3333, 0.1673], ["C", 1.0, 0.5, 0.1811], ["C", 0.1667, 0.8333, 0.1811], ["C", 0.0, 0.0, 0.1811], ["C", 0.1667, 0.3333, 0.1811], ["C", 0.3333, 0.6667, 0.1811], ["C", 0.3333, 0.1667, 0.1811], ["C", 0.5, 0.5, 0.1811], ["C", 0.6667, 0.8333, 0.1811], ["C", 0.5, 1.0, 0.1811], ["C", 0.6667, 0.3333, 0.1811], ["C", 0.8333, 0.6667, 0.1811], ["C", 0.8333, 0.1667, 0.1811], ["Si", 1.0, 0.5, 0.2231], ["Si", 0.1667, 0.8333, 0.2231], ["Si", 0.0, 0.0, 0.2231], ["Si", 0.1667, 0.3333, 0.2231], ["Si", 0.3333, 0.6667, 0.2231], ["Si", 0.3333, 0.1667, 0.2231], ["Si", 0.5, 0.5, 0.2231], ["Si", 0.6667, 0.8333, 0.2231], ["Si", 0.5, 1.0, 0.2231], ["Si", 0.6667, 0.3333, 0.2231], ["Si", 0.8333, 0.6667, 0.2231], ["Si", 0.8333, 0.1667, 0.2231], ["C", 0.1667, 0.6667, 0.2371], ["C", 0.3333, 0.0, 0.2371], ["C", 0.1667, 0.1667, 0.2371], ["C", 0.3333, 0.5, 0.2371], ["C", 0.5, 0.8333, 0.2371], ["C", 0.5, 0.3333, 0.2371], ["C", 0.6667, 0.6667, 0.2371], ["C", 0.8333, 0.0, 0.2371], ["C", 0.6667, 0.1667, 0.2371], ["C", 0.8333, 0.5, 0.2371], ["C", 0.0, 0.8333, 0.2371], ["C", 0.0, 0.3333, 0.2371], ["H", 0.1667, 0.6667, 0.2608], ["H", 0.3333, 0.0, 0.2608], ["H", 0.1667, 0.1667, 0.2608], ["H", 0.3333, 0.5, 0.2608], ["H", 0.5, 0.8333, 0.2608], ["H", 0.5, 0.3333, 0.2608], ["H", 0.6667, 0.6667, 0.2608], ["H", 0.8333, 0.0, 0.2608], ["H", 0.6667, 0.1667, 0.2608], ["H", 0.8333, 0.5, 0.2608], ["H", 0.0, 0.8333, 0.2608], ["H", 0.0, 0.3333, 0.2608], ["Y", 0.0366, 0.8435, 0.6771], ["O", 0.3671, 0.5478, 0.6939], ["O", 0.6773, 0.3191, 0.6444], ["O", 0.173, 0.8141, 0.6448], ["Zr", 0.8048, 0.323, 0.9409], ["O", 0.5521, 0.7869, 0.8493], ["O", 0.6644, 0.8184, 0.6431], ["Y", 0.9951, 0.0388, 0.7988], ["O", 0.6731, 0.3286, 0.9097], ["O", 0.3536, 0.2946, 0.844], ["O", 0.208, 0.5267, 0.8446], ["O", 0.1657, 0.2761, 0.8924], ["Zr", 0.632, 0.0484, 0.7359], ["O", 0.9248, 0.395, 0.8121], ["Y", 0.1513, 0.5754, 0.932], ["O", 0.5215, 0.5054, 0.9065], ["Y", 0.2974, 0.8991, 0.797], ["O", 0.8781, 0.2063, 0.6943], ["O", 0.3892, 0.1852, 0.9035], ["O", 0.6346, 0.2225, 0.7122], ["Y", 0.5117, 0.6698, 0.9365], ["O", 0.1536, 0.8182, 0.9616], ["O", 0.114, 0.2666, 0.7867], ["Y", 0.3364, 0.761, 0.8677], ["O", 0.1579, 0.3516, 0.9624], ["O", 0.2236, 0.8569, 0.8428], ["Y", 0.194, 0.1141, 0.8726], ["O", 0.3413, 0.6229, 0.9039], ["O", 0.8449, 0.5725, 0.7477], ["Y", 0.8546, 0.5606, 0.7985], ["O", 0.6854, 0.8301, 0.9633], ["Y", 0.8291, 0.7859, 0.7428], ["O", 0.2673, 0.0305, 0.6978], ["Y", 0.0112, 0.2458, 0.7371], ["O", 0.3331, 0.1856, 0.6441], ["O", 0.802, 0.1743, 0.7596], ["Y", 0.6318, 0.6306, 0.6747], ["O", 0.9892, 0.0284, 0.7494], ["Y", 0.0225, 0.7768, 0.8646], ["O", 0.8068, 0.7554, 0.7935], ["Zr", 0.4606, 0.6955, 0.7323], ["O", 0.1081, 0.9241, 0.9048], ["Zr", 0.3147, 0.347, 0.6751], ["O", 0.4897, 0.1132, 0.8252], ["Y", 0.1567, 0.4845, 0.7939], ["O", 0.2085, 0.0326, 0.7867], ["O", 0.7644, 0.1879, 0.8592], ["Zr", 0.2023, 0.079, 0.7356], ["O", 0.3378, 0.6683, 0.9636], ["O", 0.0667, 0.8441, 0.7309], ["Y", 0.6156, 0.7818, 0.8004], ["O", 0.99, 0.9744, 0.8478], ["O", 0.0044, 0.6065, 0.6943], ["Y", 0.8466, 0.3838, 0.6785], ["O", 0.9693, 0.487, 0.9648], ["O", 0.8727, 0.5687, 0.8482], ["O", 0.2857, 0.7298, 0.7218], ["O", 0.6553, 0.3432, 0.9661], ["Y", 0.3483, 0.4629, 0.8716], ["Y", 0.966, 0.4328, 0.8611], ["Y", 0.7735, 0.9811, 0.8625], ["O", 0.1793, 0.2287, 0.7093], ["O", 0.6444, 0.3667, 0.7885], ["O", 0.0117, 0.4856, 0.6437], ["O", 0.1025, 0.6511, 0.8905], ["O", 0.8573, 0.9724, 0.907], ["O", 0.5203, 0.0122, 0.6437], ["Y", 0.5515, 0.1644, 0.8725], ["O", 0.4931, 0.4913, 0.9646], ["Y", 0.2218, 0.6445, 0.674], ["Y", 0.4133, 0.2459, 0.8007], ["O", 0.4469, 0.9592, 0.8942], ["O", 0.1738, 0.3383, 0.6436], ["Y", 0.0161, 0.1869, 0.9305], ["O", 0.3499, 0.1797, 0.9621], ["O", 0.5113, 0.3756, 0.6902], ["O", 0.3966, 0.6382, 0.7764], ["O", 0.8333, 0.8309, 0.6945], ["Y", 0.922, 0.8434, 0.9363], ["Y", 0.4739, 0.144, 0.6737], ["O", 0.0765, 0.4663, 0.7467], ["O", 0.3889, 0.2496, 0.7521], ["Y", 0.3242, 0.9857, 0.9326], ["Zr", 0.51, 0.3491, 0.933], ["O", 0.1088, 0.6851, 0.7846], ["O", 0.7766, 0.0088, 0.8134], ["O", 0.9901, 0.9945, 0.6457], ["O", 0.8322, 0.1736, 0.963], ["O", 0.013, 0.0249, 0.9641], ["O", 0.5901, 0.8955, 0.7033], ["O", 0.4994, 0.0088, 0.7696], ["O", 0.9651, 0.3609, 0.9123], ["Y", 0.6041, 0.3969, 0.7365], ["Y", 0.7969, 0.991, 0.6736], ["O", 0.4962, 0.0082, 0.9622], ["O", 0.6493, 0.8572, 0.7548], ["O", 0.8224, 0.6552, 0.9632], ["O", 0.483, 0.4904, 0.6416], ["Zr", 0.0714, 0.6523, 0.7383], ["Y", 0.7183, 0.186, 0.8041], ["O", 0.3564, 0.6745, 0.64], ["O", 0.8274, 0.6599, 0.6462], ["O", 0.6034, 0.6102, 0.7274]]}, "definitions": "The barrier for holes is the channel's valence edge less the insulator's, and that for electrons is the insulator's conduction edge less the channel's. By our own rule, the glass's valence edge passes over one filled level for every 20 anions, which in oxides usually puts it 0.2 to 0.7 eV under the highest, and with nitrogen can put it further. Its conduction edge passes over up to as many empty levels that are spread over fewer than ten atoms.", "notes_on_the_results": {"caveats": ["Half or more of this design's stacks partly crystallised, so its mean barriers aren't those of a wholly amorphous insulator."]}, "run_times": ["r²SCAN and HSE06 on the channel's crystal (8 atoms): 8 s on 16 vCPUs (Intel Xeon).", "melt, quench and vibrations of the glass with PET-MAD, 6 runs (104 atoms): 812 to 2,100 s each on 4 vCPUs (AMD EPYC, Intel Xeon).", "r²SCAN relaxation of the glass in the DFT code, 6 runs (104 atoms): 89 to 534 s each on 16 vCPUs (AMD EPYC).", "levels of the glass in the DFT code, once with HSE06 and twice with dielectric-dependent PBE0, 6 runs (104 atoms): 220 to 393 s each on 16 vCPUs (AMD EPYC).", "melt and quench of the insulator on the channel with PET-MAD, 10 runs (271 atoms): 787 to 5,941 s each on 16 vCPUs (AMD EPYC, Intel Xeon).", "r²SCAN relaxation of the stack in the DFT code, 10 runs (367 atoms): 215 to 687 s each on 16 vCPUs (AMD EPYC, Intel Xeon)."]}